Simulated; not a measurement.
{"formula": "ScZr2NiCu2Ga3", "space_group": "Amm2", "property": "electric field gradients and quadrupole couplings", "method": {"name": "r²SCAN", "program": "our DFT code", "known_error": "In our tests on 74 crystals, 83 quadrupole couplings of various elements lay typically 10% from the measured ones, and within 25% four times in five, though small ones can be far off."}, "notes": ["The gradients are for atoms at rest. Vzz is the tensor's principal value of largest size. A coupling is the size of eQVzz/h, for the isotope's tabulated quadrupole moment Q (Stone, IAEA, INDC(NDS)-0833, 2021). A site's number counts its element's sites in the structure's order.", "The gradient at Ni is less sure than the known error says. In our repeats of gradients over 0.3 × 10²¹ V/m² that passed our other checks, our DFT code's and VASP's sizes differed by over a quarter at 17 of 48 sites of Ni and 12 of 44 of Ir, against 4% of all others."], "values": {"sites": {"Sc": {"Vzz_1e21_V_per_m2": -2.94, "asymmetry": 0.05, "isotope": "45Sc", "quadrupole_coupling_size_MHz": 15.6, "highest_NQR_line_MHz": 3.35}, "Zr": {"Vzz_1e21_V_per_m2": -5.84, "asymmetry": 0.37, "isotope": "91Zr", "quadrupole_coupling_size_MHz": 24.9, "highest_NQR_line_MHz": 7.26}, "Ni": {"Vzz_1e21_V_per_m2": -1.93, "asymmetry": 0.45, "isotope": "61Ni", "quadrupole_coupling_size_MHz": 7.57, "highest_NQR_line_MHz": 3.91}, "Cu": {"Vzz_1e21_V_per_m2": 1.16, "asymmetry": 0.56, "Vzz_axis": "towards a neighbouring Ga", "isotope": "63Cu", "quadrupole_coupling_size_MHz": 6.15, "highest_NQR_line_MHz": 3.23}, "Ga1": {"Vzz_1e21_V_per_m2": 4.34, "asymmetry": 0.11, "isotope": "69Ga", "quadrupole_coupling_size_MHz": 17.9, "highest_NQR_line_MHz": 8.99}, "Ga2": {"Vzz_1e21_V_per_m2": 3.25, "asymmetry": 0.78, "isotope": "69Ga", "quadrupole_coupling_size_MHz": 13.4, "highest_NQR_line_MHz": 7.36}}}, "structure": {"cell": {"a": 3.864, "b": 11.283, "c": 6.582}, "sites": [["Sc", "2a", 0, 0, 0], ["Zr", "4d", 0, 0.2042, 0.3872], ["Ni", "2a", 0, 0, 0.5941], ["Cu", "4e", 0.5, 0.1663, 0.0931], ["Ga", "2b", 0.5, 0, 0.3474], ["Ga", "4e", 0.5, 0.1234, 0.7168]], "relaxed_in": "r²SCAN", "starting_structure": "a calculated one from the Open Quantum Materials Database"}, "ground_state": {"method": "r²SCAN", "program": "our DFT code", "energy_above_hull_meV_per_atom": 23, "magnetic_order": "none"}, "notes_on_the_results": {"notes": ["By Löwdin's projections, Cu's d orbitals hold 9.63 electrons, and dxy + dx²−y² − (dxz + dyz)/2 − dz² is −0.01, with z along the axis of Vzz. These counts move charge from anions to cations, so they compare only between sites with like neighbours, and to about 0.03 electron. A positive imbalance makes Vzz more positive, but uneven p orbitals, which aren't counted, often outweigh it.", "At Sc, Zr, Ni, Ga1 and Ga2, a coarser mesh of k-points may change the gradient by up to a quarter, or by 0.04 × 10²¹ V/m² where it is small."]}, "run_times": {"this_property": ["Our DFT code, r²SCAN single point with electric field gradients, 2 runs (9 atoms): 30 s (1,296 k-points) and 55 s (2,816 k-points) on 16 vCPUs (AMD EPYC).", "Our DFT code, r²SCAN single point (9 atoms, 648 k-points): 82 s on 4 vCPUs (AMD EPYC).", "Together these used 28 vCPU-minutes."]}}